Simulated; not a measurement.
{"formula": "K2NiCl4", "space_group": "I4/mmm", "property": "effective masses", "method": {"name": "r²SCAN+U+rVV10 without spin–orbit coupling or phonons, as the bare bands' conductivity masses, averaged over each edge's carriers at 300 K", "program": "The DFT code and BoltzTraP2 26.3.1"}, "notes": ["A carrier's mass is the harmonic mean over directions.", "The distance to the next band is the least at one k-point, among the states within 0.1 eV of the edge.", "The moments are held in their order, which a real crystal may have lost at 300 K. Another order, even of nearly the same energy, can halve or double a heavy mass.", "Values are capped at 50 mₑ. A heavier mass is only rough, and the interpolation's noise can make it far too light.", "These masses can depend strongly on the U, and with the same U two codes differed by a quarter in one of our tests. Real carriers in such a crystal may hop as small polarons, which are left out.", "The remaining notes are on the crystal's structure and ground state.", "In our tests on five chlorides and bromides, the gap in r²SCAN with a U was up to 1.5 eV too narrow.", "r²SCAN+U+rVV10 can choose the wrong magnetic order, or give one to a crystal that really has none."], "caution": "Some of these results are doubtful; see the notes after them.", "values": {"electron_mass_mₑ": 2.5, "electron_masses_by_direction_mₑ": {"in the ab plane": 1.7, "along c": "over 50"}, "electron_density_of_states_mass_mₑ": 4.4, "effective_density_of_conduction_states_at_300_K_per_cm3": 2.3e+20, "distance_to_the_next_conduction_band_of_its_spin_eV": 0.35, "hole_mass_mₑ": 3.1, "hole_masses_by_direction_mₑ": {"in the ab plane": 3.6, "along c": 2.4}, "hole_density_of_states_mass_mₑ": 3.2, "effective_density_of_valence_states_at_300_K_per_cm3": 1.4e+20, "distance_to_the_next_valence_band_of_its_spin_eV": 0.0}, "structure": {"cell": {"a": 4.786, "c": 15.283}, "sites": [["K", "4e", 0, 0, 0.3591], ["Ni", "2a", 0, 0, 0], ["Cl", "4c", 0, 0.5, 0], ["Cl", "4e", 0, 0, 0.1577]], "relaxed_in": "r²SCAN+U+rVV10 (U = 2.4 eV on Ni)", "starting_structure": "a calculated one from the Alexandria database"}, "ground_state": {"method": "r²SCAN+U+rVV10", "program": "dft", "energy_above_hull_meV_per_atom": 10, "magnetic_order": "antiferromagnetic"}, "notes_on_the_results": {"notes": ["Electrons: 1.68 mₑ in the ab plane and 400 along c, with a harmonic mean of 2.51. Their density-of-states mass, with all bands and valleys, is 4.38 mₑ. At the edge's own wavevector, the next band of its spin lies 0.54 eV higher. Among the states within 0.1 eV of the edge, that vertical distance falls to about 0.35 eV.", "The magnetic cell is twice as large as the crystal's primitive cell. That folds the bands, so the next band can be the same one, brought from another wavevector."], "on_the_method": {"known_error": "We have no test on magnets or on bands as narrow as its holes', whose masses depend strongly on the functional and the U, and whose real carriers often hop as small polarons."}}, "run_times": {"this_property": ["r²SCAN+U+rVV10 single point with band energies, 7 runs (14 atoms, 120 k-points, spin-polarised): from 8 s (bands at 1 k-point) to 76 s (bands at 252 k-points) on 16 vCPUs, summing to 4.4 min.", "BoltzTraP2, band interpolation and Boltzmann transport (14 atoms, 20 bands, 525 irreducible k-points): 20 s on 4 vCPUs (AMD EPYC).", "Together these used 72 vCPU-minutes."]}}